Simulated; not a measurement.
{"formula": "CuHg2GaS4", "space_group": "I-4", "property": "point defect", "of": {"defect": "Ga on Cu's site"}, "method": {"name": "r²SCAN supercell at one k-point, searched from several starting structures in PBEsol, corrected for its size, and set against HSE06's band edges", "program": "VASP 6.6.1, with our DFT code for the band edges and the permittivity, and pydefect 0.10.1 for the correction", "known_error": "This sort of defect wasn't checked systematically, but donors' levels deeper than 0.1 eV were 0.4 eV from measured ones on average, and anion vacancies' 0.6 eV; formation energies were 0.5 eV off for Schottky and Frenkel pairs, nearly all in halides, and a like calculation of neutral oxygen vacancies was 0.8 eV off."}, "notes": ["The remaining notes are on the crystal's structure and ground state.", "r²SCAN puts Cu's and Ag's filled d levels too high, so such a compound's gap is typically 0.6 to 1.1 eV too narrow, and can close."], "caution": "Some of these results are doubtful; see the notes after them.", "values": {"host_band_gap_eV": 0.98, "stable_charges": [2, 1, 0], "further_charges_may_be_stable": true, "transition_levels": [{"charges": "+2/+1", "above_valence_band_eV": 0.96, "below_conduction_band_eV": 0.02, "kind": "shallow donor"}, {"charges": "+1/0", "above_valence_band_eV": 0.97, "below_conduction_band_eV": 0.0, "kind": "shallow donor"}], "formation_energy_with_fermi_level_at_valence_band_top_eV": {"+2": -1.06, "+1": -0.1, "0": 0.87}, "formation_energy_with_fermi_level_in_mid_gap_eV": -0.09, "growth_for_these_energies": {"favours_the_defect": "most", "chemical_potentials_from_elements_at_0_K_eV": {"Ga": -1.41, "Cu": -0.48}, "in_equilibrium_with": ["the phases into which the crystal would decompose, in its place", "elemental Hg", "solid HgGa₂S₄ from the Materials Project"]}, "opposite_growth": {"chemical_potentials_from_elements_at_0_K_eV": {"Ga": -1.71, "Cu": -0.18}, "in_equilibrium_with": ["the phases into which the crystal would decompose, in its place", "solid HgS from the Materials Project", "solid Cu₂GaS₃ from Alexandria"], "adds_to_formation_energy_eV": 0.6}}, "structure": {"cell": {"a": 5.661, "c": 10.972}, "sites": [["Cu", "2a", 0, 0, 0], ["Hg", "2b", 0, 0, 0.5], ["Hg", "2c", 0, 0.5, 0.25], ["Ga", "2d", 0, 0.5, 0.75], ["S", "8g", 0.2075, 0.2506, 0.8758]], "relaxed_in": "r²SCAN", "starting_structure": "a calculated one from the Alexandria database"}, "ground_state": {"method": "r²SCAN", "program": "our DFT code", "energy_above_hull_meV_per_atom": 17, "magnetic_order": "none"}, "notes_on_the_results": {"notes": ["Charges from +2 to 0 were calculated, in a supercell of 48 atoms whose images lie 10.5 Å apart. There, at one mean-value k-point, away from Γ, VASP relaxed seven defect structures with PBEsol, and then, with r²SCAN, the best at each charge that the defect held. A relaxation stops, often at its first step in the second functional, once it is predicted to gain under 4 meV more in the first or 8 meV in the second, and that gain is counted. One that runs out of steps may have up to 50 meV left. The size correction (after Kumagai and Oba) uses a static permittivity of 16 to 21 by axis, from our DFT code's perturbation theory with r²SCAN. That functional gives this crystal a direct gap of only 0.18 eV, so the permittivity is a rough one, from a coarse k-mesh that avoids the points of high symmetry.", "Aligned by the mean electrostatic potential, HSE06's valence-band top lies 0.58 eV below r²SCAN's, and its conduction-band bottom 0.21 eV above r²SCAN's, whose gap is 0.19 eV with the supercell's settings. These values leave out spin–orbit coupling, which narrows the ground state's gap by 0.04 eV. Unless it is said below, a deep level stays put while those edges move, so its depth changes by that edge's shift.", "The level (+2/+1) is shallow: no deeper state of its electron was found by a search that began in PBEsol, and a hydrogen-like model with a calculated band mass of 0.088 free-electron masses binds it by roughly 0.016 eV. The level (+1/0) is shallow: no deeper state of its electron was found by a search that began in PBEsol, and a hydrogen-like model with a calculated band mass of 0.088 free-electron masses binds it by under 0.01 eV.", "At a charge of +2, it has 4 S at 2.29 Å, where Cu had 4 S at 2.29 Å.", "These energies put the crystal 17 meV per atom above its competing phases of other formulas, which is within the functional's error, so it is taken as level with them, which narrows the chemical potentials' range or fixes them.", "No run was made at a negative charge, since the search stops where PBEsol shows no level of the defect's own for more electrons, so such a state isn't ruled out.", "With the Fermi level less than 0.53 eV above the valence-band top its energy is below zero, so it would form until it had pushed the Fermi level back.", "With so narrow a gap in r²SCAN the bands are far from parabolic, so the band mass is rough, and so is a shallow level's depth. Only the nearest neighbours are listed, so longer bonds may be left out."]}, "run_times": {"this_property": ["Our DFT code, r²SCAN single point (8 atoms, 4×4×4 k-mesh): 7 s on 4 vCPUs (AMD EPYC).", "Our DFT code, HSE06 single point, 2 runs (8 atoms, 5×5×5 k-mesh): 52 to 75 s each on 16 vCPUs (AMD EPYC).", "Our DFT code, HSE06 single point with band energies (8 atoms, 5×5×5 k-mesh, bands at 3 k-points): 89 s on 16 vCPUs (AMD EPYC).", "Our DFT code, r²SCAN single point with band energies (8 atoms, 5×5×5 k-mesh, bands at 4 k-points): 8 s on 4 vCPUs (AMD EPYC).", "Our DFT code, r²SCAN DFPT permittivity and Born charges with their ground state (8 atoms, 4×4×4 k-mesh): 1.9 min on 16 vCPUs (AMD EPYC).", "Our DFT code, r²SCAN DFPT Γ-point phonons with their ground state (8 atoms, 4×4×4 k-mesh): 7.2 min on 16 vCPUs (AMD EPYC).", "pydefect, finite-size charge corrections, 4 runs: 3 to 4 s each on 4 vCPUs (Intel Xeon), summing to 13 s.", "Its runs, timed or not, include those on the perfect crystal, and any on an element, but not those behind its hull of competing phases."]}}